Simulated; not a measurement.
{"formula": "PbCu3V2O8Cl2", "space_group": "Ibam", "property": "magnetic ordering temperature, exchange couplings and magnons", "method": {"name": "r²SCAN+U (U = 3 eV on Cu and 1 eV on V) fit to collinear orders' energies, with a classical Monte Carlo", "program": "The DFT code and UppASD 6.0.2", "known_error": "Our tests had too few crystals with such spins to give its error."}, "notes": ["These values belong to the calculated collinear order, which may well not be the real one, and another order would have others.", "The couplings are from the energies of collinear orders, with the relaxed crystal held. 21 runs were made, in cells of up to 64 atoms. The k-meshes have 15 to 27 points.", "Without a U, this fit gave KCuF₃ five times its measured temperature, so with spins on Cu its temperatures may be far too high.", "The Curie–Weiss temperature is much rougher than an ordering temperature, and can have the wrong sign where couplings compete.", "A coupling's neighbours are the number of such pairs that an atom of its first site has, on average.", "With the same couplings, quantum spins S would have mean-field and Curie–Weiss temperatures (S + 1)/S times as large as these classical ones.", "With a U the couplings and magnons may still be too strong. Classical spins order too low, which can hide that in the temperature.", "An element's sites are numbered as they come in the structure.", "The values leave out spin–orbit coupling.", "The remaining notes are on the crystal's structure and ground state.", "In our tests on ten oxides and oxychlorides of divalent Cu, the gap in r²SCAN with a U missed measured ones by 0.4 eV on average, and was from 1.0 too narrow to 0.4 too wide.", "r²SCAN+U can choose the wrong magnetic order, or give one to a crystal that really has none.", "Where Cu is beyond divalent, the gap and the moments can be false: r²SCAN with a U gave both to LaCuO₃, whose films are paramagnetic metals (Wang et al., arXiv:2504.07369, 2025)."], "caution": "The crystal's structure or ground state is in some doubt; see the notes after the results.", "structure": {"cell": {"a": 8.964, "b": 11.103, "c": 9.344}, "sites": [["Pb", "4a", 0, 0, 0.25], ["Cu", "4d", 0.5, 0, 0], ["Cu", "8j", 0.2495, 0.3289, 0], ["V", "8g", 0, 0.2954, 0.25], ["O", "16k", 0.0975, 0.3889, 0.1344], ["O", "16k", 0.1139, 0.2019, 0.3427], ["Cl", "8j", 0.1884, 0.084, 0]], "relaxed_in": "r²SCAN+U (U = 3 eV on Cu and 1 eV on V)", "starting_structure": "a measured one from the Crystallography Open Database"}, "values": {"neel_temperature_K": null, "mean_field_temperature_K": null, "curie_weiss_temperature_K": -23, "model_keeps_the_order": null, "magnon_bandwidth_meV": null, "mean_spins_with_what_they_induce_μB": {"Cu1": 1.0, "Cu2": 1.0}, "chief_couplings": [{"pair": "Cu1–Cu2", "distance_Å": 2.93, "neighbours": 2, "spins": "parallel", "J_meV": 1.84}, {"pair": "Cu1–Cu2", "distance_Å": 4.29, "neighbours": 2, "spins": "opposed", "J_meV": -1.32}, {"pair": "Cu1–Cu2", "distance_Å": 5.52, "neighbours": 4, "spins": "parallel", "J_meV": -0.42}, {"pair": "Cu1–Cu2", "distance_Å": 6.34, "neighbours": 4, "spins": "opposed", "J_meV": -0.59}, {"pair": "Cu1–Cu1", "distance_Å": 4.67, "neighbours": 2, "spins": "parallel", "J_meV": -0.51}, {"pair": "Cu2–Cu2", "distance_Å": 4.81, "neighbours": 2, "spins": "opposed", "J_meV": -1.49}, {"pair": "Cu2–Cu2", "distance_Å": 4.99, "neighbours": 2, "spins": "opposed", "J_meV": -0.49}, {"pair": "Cu2–Cu2", "distance_Å": 5.55, "neighbours": 2, "spins": "opposed", "J_meV": -0.06}, {"pair": "Cu2–Cu2", "distance_Å": 5.87, "neighbours": 1, "spins": "parallel", "J_meV": -0.48}, {"pair": "Cu2–Cu2", "distance_Å": 6.47, "neighbours": 2, "spins": "parallel", "J_meV": -0.64}, {"pair": "Cu2–Cu2", "distance_Å": 6.47, "neighbours": 2, "spins": "parallel", "J_meV": 0.22}]}, "ground_state": {"method": "r²SCAN+U", "program": "dft", "energy_above_hull_meV_per_atom": 0, "magnetic_order": "antiferromagnetic"}, "notes_on_the_results": {"notes": ["They are fitted to E = −Σ J e·e over pairs of unit vectors, so a positive J favours parallel spins. There are 15 couplings, out to 7.1 Å, which take in those of longer bonds. Of the couplings, 4 are too small to tell from none, and taken as none. The fit misses the energies by 0.04 meV per spin, where those energies span 6.1 meV per spin.", "All of one atom's couplings add up to: Cu1 +5.99, Cu2 +6.26 meV. In such a sum each counts as positive where it favours this order. In the model, parallel spins lie 6.0 meV per spin above this order, with the structure held.", "Cooled in UppASD, the model ends in a spiral or canted state, 0.04 meV per spin below this order. That gain is 1.2% of the cooled state's energy. In that state the Cu1–Cu2 pairs at 2.93 Å that are parallel in this order have a mean cosine of +0.81, and the Cu2–Cu2 pairs at 6.47 Å that are parallel in this order have a mean cosine of +0.63. The gain is under twice what the fit misses its own energies by, so it doesn't show which state is really lower.", "In a classical Monte Carlo (UppASD) the cooled state orders at 9.3 K, against 24 K in mean field. Since that state isn't the collinear order that was calculated, neither of its temperatures is given as a value.", "The remaining notes are on the crystal's structure and ground state.", "Learned potentials relaxed some other structures of this formula and put them higher, and DFT didn't calculate them, so one may still be lower."]}, "run_times": {"this_property": ["r²SCAN+U single point, 21 runs (spin-polarised): from 14 s (32 atoms, 3×3×3 k-mesh) to 62 s (64 atoms, 18 k-points) on 16 vCPUs (AMD EPYC), summing to 12 min.", "UppASD, classical Heisenberg Monte Carlo temperature scan with the model's ground state (12 spins and 96 couplings per cell, supercells of some thousands of spins): 48 s on 16 vCPUs (AMD EPYC).", "Together these used 3.5 vCPU-hours."]}}